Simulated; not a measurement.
{"formula": "La6AuGe2", "space_group": "Immm", "property": "relaxed structure and formation energy", "method": {"name": "r²SCAN", "program": "dft", "known_error": "On alloys and other crystals with few anions or none in our tests, it missed measured formation enthalpies by 0.05 eV per atom and volumes by 1.5% on average. Its competing phases and elements may have used any of our builds. Put on one zero, their energies agreed within 0.13 meV per atom in nine of ten, but about one magnetic run in fifty ended in another state."}, "notes": ["The values with spin–orbit coupling rest on a further run, with no atom moved and the spins started along c. All the others leave it out.", "The hull is built from a list of measured and predicted phases of these elements, in the same method. Most of those were relaxed by a learned potential and then loosely by DFT, which in a few left the potential's cell as it was.", "In our tests the cohesive energies of 22 transition metals missed by 0.4 eV per atom on average, and a compound carries its elements' errors in proportion.", "The states at the Fermi level are averaged over about 0.1 eV.", "A label such as La1 counts that element's sites, in the structure's order.", "The formation energy is relative to double hcp La, fcc Au and diamond Ge.", "Our list of phases has no other structure of this formula, so none was compared."], "caution": "Some of these results are doubtful; see the notes after them.", "values": {"formation_energy_eV_per_atom": -0.632, "energy_above_hull_meV_per_atom": 90, "cohesive_energy_eV_per_atom": 4.5, "band_gap_eV": 0.0, "states_at_fermi_level_per_eV_per_atom": 0.94, "unenhanced_sommerfeld_coefficient_mJ_per_K2_per_mol_of_atoms": 2.2, "density_g_per_cm3": 6.98, "volume_Å3_per_atom": 31.06, "magnetic_order": "ferromagnetic", "kind_of_order_is_decided_in_this_method": false, "net_moment_μB_per_formula_unit": 0.28, "formation_energy_with_spin_orbit_eV_per_atom": -0.638, "band_gap_with_spin_orbit_eV": 0.0, "dimensions_of_bonding": 3, "is_polar": false, "nearest_neighbours_Å": {"Ge–Ge": 2.51, "La–Ge": 3.05, "La–Au": 3.17}, "neighbours": {"La1": "2 Ge at 3.14 and 3.49 Å, 2 Au at 3.21 and 3.38 Å and 9 La at 3.72 to 3.99 Å", "La2": "3 Ge (1 at 3.05 and 2 at 3.16 Å), 10 La at 3.44 to 4.07 Å and 1 Au at 3.50 Å", "La3": "1 Au at 3.17 Å, 3 Ge (1 at 3.20 and 2 at 3.25 Å) and 9 La (1 at 3.50, 4 at 3.81 and 4 at 3.95 Å)", "Au1": "8 La (4 at 3.17 and 4 at 3.38 Å)", "Au2": "8 La (4 at 3.21 and 4 at 3.50 Å)", "Ge1": "8 La (2 at 3.14, 4 at 3.16 and 2 at 3.20 Å)", "Ge2": "1 Ge at 2.51 Å and 8 La (2 at 3.05, 4 at 3.25 and 2 at 3.49 Å)"}, "shortest_distances_of_other_pairs_Å": {"Au–Ge": 3.55}, "lowest_mixture_of_other_formulas": [{"formula": "La7Ge3", "space_group": "P6_3mc", "share_of_atoms": 0.494, "formation_energy_eV_per_atom": -0.696, "structure_is_from": "Alexandria"}, {"formula": "La2Au", "space_group": "Pnma", "share_of_atoms": 0.333, "formation_energy_eV_per_atom": -0.632, "structure_is_from": "the Materials Project"}, {"formula": "La4Ge3", "space_group": "I-43d", "share_of_atoms": 0.173, "formation_energy_eV_per_atom": -0.974, "structure_is_by_analogy": true}], "energy_above_that_mixture_meV_per_atom": 90}, "structure": {"cell": {"a": 10.154, "b": 10.504, "c": 10.484}, "sites": [["La", "8l", 0, 0.1899, 0.2603], ["La", "8m", 0.2997, 0, 0.3361], ["La", "8n", 0.2607, 0.1665, 0], ["Au", "2a", 0, 0, 0], ["Au", "2c", 0.5, 0.5, 0], ["Ge", "4g", 0, 0.3383, 0], ["Ge", "4j", 0.5, 0, 0.1196]], "relaxed_in": "r²SCAN", "before_relaxation": {"source": "a calculated one from the Alexandria database", "space_group": "Immm", "cell": {"a": 10.181, "b": 10.359, "c": 10.515}, "sites": [["La", "8l", 0, 0.1929, 0.2581], ["La", "8m", 0.2952, 0, 0.3321], ["La", "8n", 0.2629, 0.1698, 0], ["Au", "2a", 0, 0, 0], ["Au", "2c", 0.5, 0.5, 0], ["Ge", "4g", 0, 0.3483, 0], ["Ge", "4j", 0.5, 0, 0.1206]]}}, "notes_on_the_results": {"notes": ["DFT reaches this structure both by itself and after a learned potential has taken the relaxation's first steps. No distortion of lower symmetry was looked for, except any that an order of spins or orbitals brings, so the crystal may be unstable against one.", "The magnetic order is undecided, since a rougher run with opposed spins, which are slight within the atomic spheres, ended near or below parallel spins and wasn't followed up. DFT often gives a metal weak moments that the real one lacks, so this one's may not be real.", "Its states at the Fermi level have no value with spin–orbit coupling, since the ground state and the further runs with it and without it don't all have the same net moment, which may or may not be the coupling's doing."]}, "run_times": {"relaxation_and_ground_state": ["The learned potential PET-MAD, first guess at the structure, which DFT may not use (18 atoms): 14 s on 4 vCPUs (AMD EPYC).", "r²SCAN single point, 3 runs (18 atoms): from 26 s (72 k-points, light settings) to 2.4 min (3×3×3 k-mesh, spin-polarised) on 4 vCPUs (Intel Xeon), summing to 4.3 min.", "r²SCAN single point, 8 runs (spin-polarised): from 46 s to 4.7 min (both of those: 18 atoms, 72 k-points, light settings) on 16 vCPUs (Intel Xeon), summing to 19 min.", "r²SCAN relaxation, 2 runs (18 atoms, spin-polarised, 5 steps): 49 s (3×3×3 k-mesh) and 2.1 min (72 k-points) on 16 vCPUs (Intel Xeon).", "r²SCAN single point with band energies (18 atoms, 192 k-points, bands at 107 k-points, spin-polarised): 4.0 min on 16 vCPUs (Intel Xeon).", "r²SCAN single point with density of states (18 atoms, 32 k-points, 256-point k-mesh for the density of states, spin-polarised): 1.7 min on 16 vCPUs (Intel Xeon).", "r²SCAN+SOC single point with density of states (18 atoms, 32 k-points, 256-point k-mesh for the density of states): 7.5 min on 16 vCPUs (Intel Xeon).", "Together these used 9.7 vCPU-hours."]}}